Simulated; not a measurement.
{"formula": "CuSe", "space_group": "P6_3/mmc", "property": "each d shell's own U and V, and the gap and moments with them", "method": {"name": "linear response for U and V in r²SCAN, starting from the crystal as relaxed in r²SCAN", "program": "dft", "settings": {"element": "Cu"}, "run_in": "r²SCAN+U+V", "as_run": ["Linear response in the DFT code, in r²SCAN, gives this crystal no U. Cu has a full d shell, with every orbital at least 95% filled, and a full shell barely responds to a shift of its levels, so that a U from it would mean nothing."], "in_general": "U, the repulsion within a d shell, and V, that with the ligands' p shells, come from their occupations' response to shifted levels, self-consistently in r²SCAN, on the ground state's structure and magnetic order. A U belongs to its functional and orbitals, here the 2+ ions'. Gaps missed measured ones by 0.4 eV on average in chlorides, bromides and chalcogenides, and 1 in oxides. MnF₂'s is over 3 eV too narrow. The DFT code calculates the states, their responses and each U and V. Our own scripts take means, gaps and orbitals' shares from its outputs, and the middle of any V that it gives only as a range."}, "values": {"mean_U_by_linear_response_in_r²SCAN_in_eV": null, "mean_V_to_the_ligands_by_linear_response_in_r²SCAN_in_eV": null, "band_gap_by_r²SCAN+U+V_in_eV": null, "band_gap_by_r²SCAN+U_with_its_own_U_and_no_V_in_eV": null, "largest_moment_of_an_atom_by_r²SCAN+U+V_in_μB": null}, "structure": {"cell": {"a": 3.985, "c": 17.352}, "sites": [["Cu", "2c", "1/3", "2/3", 0.25], ["Cu", "4f", "1/3", "2/3", 0.6078], ["Se", "2d", "1/3", "2/3", 0.75], ["Se", "4e", 0, 0, 0.0693]], "relaxed_in": "r²SCAN", "starting_structure": "a calculated one from the Materials Project"}, "notes_on_the_results": {"notes": ["Linear response in the DFT code, in r²SCAN, gives this crystal no U. Cu has a full d shell, with every orbital at least 95% filled, and a full shell barely responds to a shift of its levels, so that a U from it would mean nothing."]}, "run_times": {"this_calculation": ["r²SCAN+U+V ground state (12 atoms, 25 k-points): 3 s on 32 vCPUs (AMD EPYC)."]}}